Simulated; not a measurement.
{"material": "amorphous SiO₂/largely crystalline HfO₂ with an oxide layer of 50% Sc and 50% Tc", "family": "dipole layers between amorphous silica and largely crystalline hafnia", "design": {"dopant": "Sc", "codopant": "Tc", "share": 50}, "added_cations_1e14_per_cm2": {"Sc": 3.63, "Tc": 3.63}, "method": "Learned potentials made this structure. NEP89 quenched the two films, and PET-MAD relaxed them, and then, with every mass set to 25 u, melted the middle of the stack at 5000 K, held it at 3200 K for 4.5 ps, cooled it to 1400 K in 9 ps and then to 100 K, and relaxed it. r²SCAN at 500 eV (PAW, Γ point, dipole correction) then relaxed it for up to 12 steps, towards 0.12 eV/Å. Atoms tagged 0 stayed where the potentials put them, and those tagged 2 moved as one body. The undoped stacks' and crystalline oxides' values were calculated beforehand in the DFT code, with the same PAW files. A threshold shift is the vacuum step of a blank, which is the same stack with a layer of HfO₂, less this stack's. In trials with Tc alone, no chain of bonds joined the silica to the hafnia in 8 of 11 cells. The shift of such a cell is that of two separate faces with the oxide between them, and not of a bonded gate stack.", "check_against_measurements": "This method missed its check: for six elements, differences between mean shifts were 0.32 V off, where 0.25 was allowed and predicting no change gives 0.44. That supports a large change's direction, and not its size. The other quantities are unchecked. Measured with Sc alone, in other stacks: −0.05 V for a whole film of its oxide, with fixed charge taken out (Adachi et al., ECS Transactions 11(4), 157, 2007). No measured shift was compared for Tc.", "limits": "There is no silicon channel, gate metal or fixed charge, and the layer was put at the interface by hand. The potentials have no explicit long-range electrostatics. PET-MAD's energies favour large dipoles more than r²SCAN's do, so it probably exaggerates differences between layers. The slab's free faces can set its gap. The melt's height is fixed by an assumed volume for each oxide, which the added thickness mostly repeats.", "note": "This is one small glass. Its step scatters from glass to glass by 0.6 to 1.2 V, depending on the layer, so only the mean of many is a prediction. A state's shares are as the DFT code divides it among the atoms, and another division would give other shares.", "zero_of_the_shifts": "The blank only adds HfO₂ to HfO₂, which should shift nothing, yet its vacuum step lies 0.26 ± 0.05 V from that of the stack with no layer, for an unknown cause. So the zero of these shifts is unsure by about that much, and those from the blank were mostly more negative than the measured ones. This layer's mean shift is negative from the blank and positive from the stack with no layer, so the calculation doesn't show which way it moves a threshold.", "threshold_shift_of_all_cells_V": {"mean": -0.241, "standard_error": 0.084, "cells": 105, "mean_from_the_stack_with_no_layer": 0.039}, "r2SCAN": {"vacuum_step_hafnia_less_silica_eV": -1.829, "slab_gap_eV": 1.174, "highest_filled_state_shares": {"O": 0.95, "Si": 0.04, "Hf": 0.0, "Sc": 0.01, "Tc": 0.0}, "lowest_empty_state_shares": {"O": 0.5, "Si": 0.0, "Hf": 0.03, "Sc": 0.0, "Tc": 0.48}, "threshold_shift_V": 0.812, "largest_force_left_eV_per_angstrom": 0.21, "dopants": {"Sc": {"effective_coordination_number": 4.94, "oxygen_bond_angstrom": 2.073, "share_of_its_oxygens_on_Si": 0.21, "share_of_its_oxygens_on_Hf": 0.53}, "Tc": {"effective_coordination_number": 3.92, "oxygen_bond_angstrom": 1.714, "share_of_its_oxygens_on_Si": 0.0, "share_of_its_oxygens_on_Hf": 0.38}}, "Si_O_Si_bridges": 45, "oxygens_on_one_Si": 6, "O_O_bonds": 0}, "structure_from_the_learned_potentials": {"cell_angstrom": [10.5, 10.5, 31.0], "elements": "O Si O O O Si Si Si Si O O Si O O O O Si O O O O O O Si O Si O O O O O Si O O O O Si O O Si O O Si O Si Si O O O Si Si Si Si O Si Si O Si O O O Si Si O O O O O O O O O O Hf O O O Hf Hf Hf O O O Hf O O O O Hf Hf Hf Hf O Hf Hf O O O O O Hf Hf O O O Hf Hf Hf O O O O O O O Hf O O O O O O O Hf O O Hf Hf Hf O O Hf O O O O Hf O O O O O O Hf O O Sc O O Sc O Tc O O O O O O Sc Tc O O O Sc O O O Tc Tc O O O", "tags": "1001110111111100000110001101011101111010101110000101000111010000011100012222111221212111111121221122212122212222111211122112121221112211221122121111111111111111111111111111", "positions_angstrom": [[6.418, 8.384, 14.323], [4.524, 10.298, 6.042], [1.972, 4.996, 6.588], [3.25, 10.103, 10.246], [1.709, 4.238, 10.771], [4.342, 2.385, 12.07], [3.104, 3.962, 7.159], [9.684, 6.441, 12.29], [6.34, 8.87, 10.973], [1.237, 8.453, 10.34], [8.214, 6.453, 12.939], [0.372, 9.068, 13.335], [3.298, 1.296, 12.554], [7.464, 2.845, 10.425], [4.598, 0.019, 7.68], [3.506, 0.895, 5.379], [0.924, 6.164, 7.054], [7.426, 4.479, 6.436], [9.435, 8.549, 8.752], [10.18, 4.911, 12.257], [7.143, 9.985, 11.714], [1.912, 10.171, 6.984], [0.801, 6.593, 8.623], [9.848, 1.529, 6.387], [0.144, 7.478, 13.123], [6.884, 5.78, 12.236], [3.828, 8.836, 5.818], [8.377, 1.624, 12.428], [4.62, 3.964, 6.492], [0.48, 2.232, 12.003], [3.851, 5.648, 10.955], [0.039, 7.642, 9.601], [3.237, 8.404, 8.337], [4.294, 3.693, 13.024], [5.441, 6.104, 12.995], [1.608, 3.767, 13.519], [2.459, 9.047, 11.235], [7.57, 10.186, 7.636], [7.133, 5.424, 10.658], [2.565, 8.672, 6.862], [0.748, 9.458, 14.868], [9.697, 3.078, 6.793], [7.212, 2.696, 12.028], [9.631, 9.867, 12.622], [3.965, 6.462, 12.358], [2.15, 1.126, 6.262], [9.974, 0.565, 7.7], [9.91, 5.659, 6.67], [6.497, 2.114, 7.023], [3.235, 4.344, 10.227], [7.138, 0.727, 6.452], [8.617, 0.216, 11.683], [8.919, 4.444, 7.141], [8.658, 4.427, 8.76], [4.135, 9.626, 8.965], [7.338, 4.237, 9.652], [5.569, 9.236, 9.645], [0.827, 3.795, 12.066], [6.092, 4.233, 8.638], [1.682, 9.694, 12.524], [2.488, 2.455, 7.158], [8.942, 10.105, 8.518], [6.124, 3.7, 7.094], [1.508, 7.546, 6.38], [8.492, 1.073, 5.607], [6.477, 7.445, 11.419], [8.912, 0.187, 10.065], [9.658, 6.951, 10.745], [3.309, 4.565, 8.624], [6.03, 0.002, 5.506], [0.724, 1.404, 5.53], [4.039, 2.973, 10.569], [3.501, 2.779, 23.803], [5.251, 3.896, 24.084], [0.004, 5.306, 23.602], [5.244, 5.267, 25.553], [6.702, 7.084, 21.208], [7.223, 0.132, 21.339], [7.075, 5.209, 21.4], [7.004, 1.313, 25.194], [7.002, 0.056, 23.612], [2.729, 2.339, 15.173], [1.75, 0.016, 25.566], [5.125, 5.172, 18.041], [6.998, 8.03, 23.795], [5.266, 9.624, 21.922], [1.313, 0.807, 20.56], [8.722, 4.207, 22.012], [5.417, 8.161, 20.224], [0.093, 1.848, 19.299], [3.15, 2.291, 17.074], [0.076, 4.868, 21.378], [3.489, 5.307, 23.602], [5.158, 2.921, 20.28], [8.755, 3.894, 24.087], [8.748, 5.269, 25.554], [1.479, 2.276, 17.971], [5.187, 7.011, 18.625], [8.756, 0.017, 25.564], [5.252, 0.017, 25.567], [5.249, 9.147, 24.094], [3.361, 0.05, 21.451], [3.498, 0.055, 23.61], [8.637, 10.129, 15.754], [0.004, 2.78, 23.805], [3.495, 6.558, 25.188], [1.752, 3.897, 24.091], [10.468, 10.067, 21.489], [0.003, 0.057, 23.606], [10.497, 8.031, 23.798], [5.255, 2.46, 25.613], [1.744, 7.71, 25.617], [8.127, 8.017, 18.486], [3.494, 0.226, 16.998], [6.688, 1.96, 21.029], [3.502, 1.31, 25.194], [5.201, 4.349, 21.915], [10.331, 6.552, 17.935], [9.073, 6.156, 20.387], [1.754, 2.459, 25.621], [5.249, 7.707, 25.616], [4.759, 2.115, 18.455], [0.499, 10.119, 17.409], [6.996, 6.56, 25.183], [10.383, 3.621, 19.915], [6.994, 5.306, 23.598], [3.264, 5.332, 21.379], [8.749, 9.148, 24.09], [0.003, 1.308, 25.194], [9.164, 0.76, 20.485], [1.814, 9.2, 21.932], [3.277, 4.277, 14.509], [7.005, 2.78, 23.8], [8.745, 7.709, 25.615], [3.774, 9.588, 19.71], [1.797, 4.032, 22.004], [1.747, 9.148, 24.091], [3.497, 8.03, 23.804], [6.469, 9.881, 19.628], [8.678, 9.273, 22.006], [1.748, 5.268, 25.564], [8.752, 2.46, 25.621], [0.077, 8.608, 19.898], [10.497, 6.561, 25.188], [3.792, 1.887, 21.197], [7.129, 4.131, 12.757], [2.222, 7.985, 19.818], [3.593, 8.016, 11.833], [6.765, 4.089, 17.126], [5.168, 0.117, 18.142], [6.647, 1.134, 16.927], [9.918, 0.527, 16.35], [3.776, 4.307, 16.678], [5.469, 2.796, 15.114], [3.018, 6.077, 13.612], [3.786, 7.213, 20.996], [6.439, 4.532, 19.598], [5.585, 6.332, 16.079], [1.632, 1.568, 13.48], [9.508, 7.349, 19.148], [5.861, 9.046, 16.901], [0.133, 1.504, 15.142], [5.847, 1.831, 12.167], [2.199, 9.202, 16.482], [2.255, 7.953, 17.908], [8.204, 2.668, 15.157], [3.84, 4.565, 19.596], [5.421, 7.997, 15.603], [6.824, 2.662, 16.108], [3.777, 8.394, 15.226], [1.44, 6.224, 20.665], [9.262, 1.586, 17.603]]}, "structure_after_r2SCAN": {"cell_angstrom": [10.5, 10.5, 31.0], "elements": "O Si O O O Si Si Si Si O O Si O O O O Si O O O O O O Si O Si O O O O O Si O O O O Si O O Si O O Si O Si Si O O O Si Si Si Si O Si Si O Si O O O Si Si O O O O O O O O O O Hf O O O Hf Hf Hf O O O Hf O O O O Hf Hf Hf Hf O Hf Hf O O O O O Hf Hf O O O Hf Hf Hf O O O O O O O Hf O O O O O O O Hf O O Hf Hf Hf O O Hf O O O O Hf O O O O O O Hf O O Sc O O Sc O Tc O O O O O O Sc Tc O O O Sc O O O Tc Tc O O O", "tags": "1001110111111100000110001101011101111010101110000101000111010000011100012222111221212111111121221122212122212222111211122112121221112211221122121111111111111111111111111111", "positions_angstrom": [[5.903, 8.314, 14.213], [4.524, 10.298, 6.042], [1.972, 4.996, 6.588], [3.226, 10.096, 10.253], [1.416, 4.124, 10.386], [4.21, 2.431, 12.262], [3.104, 3.962, 7.159], [9.542, 6.373, 12.192], [6.28, 8.84, 10.976], [1.189, 8.45, 10.354], [8.103, 6.414, 12.912], [0.204, 8.975, 13.258], [3.144, 1.301, 12.608], [7.386, 2.832, 10.43], [4.598, 0.019, 7.68], [3.506, 0.895, 5.379], [0.924, 6.164, 7.054], [7.426, 4.479, 6.436], [9.435, 8.549, 8.752], [9.974, 4.823, 12.059], [7.047, 9.976, 11.71], [1.912, 10.171, 6.984], [0.801, 6.593, 8.623], [9.848, 1.529, 6.387], [0.044, 7.38, 13.028], [6.758, 5.755, 12.193], [3.828, 8.836, 5.818], [8.242, 1.598, 12.434], [4.62, 3.964, 6.492], [0.236, 2.138, 11.726], [3.394, 5.732, 10.959], [0.015, 7.634, 9.586], [3.237, 8.404, 8.337], [4.249, 3.541, 13.47], [5.246, 5.982, 12.841], [1.537, 3.725, 13.048], [2.396, 9.068, 11.245], [7.57, 10.186, 7.636], [7.117, 5.426, 10.634], [2.565, 8.672, 6.862], [0.37, 9.312, 14.837], [9.697, 3.078, 6.793], [7.089, 2.68, 12.026], [9.515, 9.812, 12.538], [3.774, 6.473, 12.34], [2.15, 1.126, 6.262], [9.974, 0.565, 7.7], [9.91, 5.659, 6.67], [6.497, 2.114, 7.023], [3.011, 4.368, 10.194], [7.138, 0.727, 6.452], [8.515, 0.222, 11.647], [8.919, 4.444, 7.141], [8.658, 4.427, 8.76], [4.135, 9.626, 8.965], [7.334, 4.226, 9.644], [5.55, 9.196, 9.63], [0.586, 3.701, 11.715], [6.092, 4.233, 8.638], [1.556, 9.662, 12.549], [2.488, 2.455, 7.158], [8.942, 10.105, 8.518], [6.124, 3.7, 7.094], [1.508, 7.546, 6.38], [8.492, 1.073, 5.607], [6.381, 7.419, 11.441], [8.832, 0.193, 10.047], [9.568, 6.947, 10.679], [3.309, 4.565, 8.624], [6.03, 0.002, 5.506], [0.724, 1.404, 5.53], [3.871, 3.155, 10.834], [2.905, 2.695, 23.664], [4.655, 3.811, 23.945], [-0.592, 5.222, 23.463], [4.648, 5.182, 25.414], [6.184, 6.965, 21.086], [6.644, 0.036, 21.206], [6.481, 5.083, 21.271], [6.408, 1.228, 25.055], [6.406, -0.028, 23.473], [2.008, 2.407, 15.077], [1.154, -0.068, 25.427], [4.62, 5.09, 17.919], [6.402, 7.946, 23.656], [4.677, 9.515, 21.81], [0.768, 0.694, 20.429], [8.143, 4.124, 21.869], [4.847, 8.021, 20.158], [-0.4, 1.726, 19.095], [2.679, 2.164, 16.892], [-0.499, 4.735, 21.215], [2.893, 5.222, 23.464], [4.596, 2.803, 20.134], [8.158, 3.81, 23.948], [8.152, 5.185, 25.415], [1.091, 2.229, 17.943], [4.635, 6.93, 18.527], [8.16, -0.067, 25.425], [4.655, -0.067, 25.428], [4.652, 9.063, 23.955], [2.762, -0.031, 21.314], [2.902, -0.029, 23.471], [8.22, 9.928, 15.681], [-0.593, 2.695, 23.666], [2.898, 6.473, 25.049], [1.156, 3.813, 23.952], [9.877, 9.99, 21.34], [-0.593, -0.027, 23.467], [9.901, 7.947, 23.659], [4.659, 2.375, 25.474], [1.148, 7.626, 25.478], [7.54, 7.926, 18.363], [2.956, 0.104, 16.91], [6.126, 1.866, 20.904], [2.906, 1.226, 25.055], [4.615, 4.24, 21.777], [9.731, 6.526, 17.705], [8.504, 6.026, 20.161], [1.158, 2.375, 25.482], [4.653, 7.623, 25.477], [4.24, 1.977, 18.34], [0.076, 10.115, 17.294], [6.4, 6.476, 25.044], [9.815, 3.474, 19.773], [6.398, 5.221, 23.459], [2.684, 5.198, 21.231], [8.153, 9.063, 23.951], [-0.593, 1.224, 25.055], [8.61, 0.652, 20.294], [1.216, 9.093, 21.783], [2.832, 4.289, 14.468], [6.409, 2.696, 23.661], [8.148, 7.625, 25.476], [3.218, 9.486, 19.6], [1.206, 3.916, 21.865], [1.151, 9.063, 23.952], [2.901, 7.946, 23.665], [5.909, 9.709, 19.553], [8.1, 9.191, 21.87], [1.152, 5.183, 25.425], [8.156, 2.376, 25.482], [-0.516, 8.496, 19.735], [9.901, 6.477, 25.048], [3.228, 1.796, 21.069], [6.992, 4.118, 12.735], [1.648, 7.874, 19.75], [3.52, 8.062, 11.892], [6.12, 3.853, 16.893], [4.591, -0.031, 18.116], [6.429, 0.971, 17.37], [9.509, 0.403, 16.109], [3.315, 4.21, 16.562], [4.656, 1.866, 15.533], [2.85, 6.106, 13.621], [3.207, 7.081, 20.908], [5.901, 4.415, 19.446], [5.138, 6.291, 16.018], [1.351, 1.548, 13.273], [8.932, 7.248, 18.971], [5.401, 9.023, 16.802], [-0.402, 1.286, 14.776], [5.705, 1.848, 12.184], [1.715, 9.068, 16.44], [1.704, 7.799, 17.86], [7.358, 2.165, 15.036], [3.308, 4.471, 19.456], [4.95, 7.95, 15.53], [6.177, 2.235, 16.218], [3.299, 8.32, 15.191], [0.852, 6.101, 20.522], [8.931, 1.588, 17.282]]}, "run_times": ["melt and quench of 2 cells with the learned potential PET-MAD, 64 runs (172 atoms): 2,296 to 7,483 s each on 4 vCPUs (AMD EPYC, Intel Xeon).", "r²SCAN relaxation, 128 runs (172 atoms): 174 to 1,281 s each on 16 vCPUs (AMD EPYC, Intel Xeon).", "HSE06 single point, 4 runs (172 atoms): 741 to 2,002 s each on 16 vCPUs (AMD EPYC, Intel Xeon)."]}